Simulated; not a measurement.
{"formula": "La4Cu3O4Se4", "space_group": "I-42m", "property": "plasma frequency and Fermi velocity", "method": {"name": "r²SCAN", "program": "The DFT code and BoltzTraP2 26.3.1", "known_error": "In our tests on 28 metals, its plasma frequencies missed the measured ones by 13% in the median and were mostly too high, most of all in the magnets Fe and FeSn, at 1.7 and 2.6 times the measured."}, "notes": ["BoltzTraP2 interpolated the bands from 187 irreducible k-points. The sums over the Fermi surface are at 300 K, without spin–orbit coupling. The plasma frequency is Drude's, unscreened. All electrons are taken to have one mean free path λ, which isn't calculated. Correlations that make electrons heavier are left out.", "The remaining notes are on the crystal's structure and ground state.", "r²SCAN binds monovalent Cu in oxides too weakly against divalent Cu and the metal, by about 0.1 eV for each Cu atom in our test against measurement. So it makes Cu₂O unstable against CuO and Cu, though the real one is stable."], "structure": {"cell": {"a": 5.744, "c": 17.384}, "sites": [["La", "8i", 0.2481, 0.2481, 0.1791], ["Cu", "2a", 0, 0, 0], ["Cu", "4c", 0, 0.5, 0], ["O", "4d", 0, 0.5, 0.25], ["O", "4e", 0, 0, 0.2513], ["Se", "8i", 0.2503, 0.2503, 0.4198]], "relaxed_in": "r²SCAN", "starting_structure": "a calculated one, made by putting other elements into a structure from the Materials Project or the Crystallography Open Database and relaxing it with the learned potential PET-OMat"}, "values": {"plasma_frequency_eV": 1.56, "rms_fermi_velocity_1e5_m_per_s": 2.27, "resistivity_times_mean_free_path_1e-16_ohm_m2": 47.1, "lowest_plasma_frequency_eV": 0.83, "highest_plasma_frequency_eV": 1.82, "resistivity_times_mean_free_path_along_best_axis_1e-16_ohm_m2": 34.4, "resistivity_times_mean_free_path_along_worst_axis_1e-16_ohm_m2": 178}, "ground_state": {"method": "r²SCAN", "program": "dft", "energy_above_hull_meV_per_atom": 1, "magnetic_order": "none"}, "notes_on_the_results": {"notes": ["The plasma frequency is 1.82 eV in the ab plane and 0.83 along c, with a root mean square of 1.56. On their own k-mesh, these sums have 0.35 states per eV and atom at the Fermi level.", "The resistivity times λ is 34.4 × 10⁻¹⁶ Ω m² in the ab plane and 178 along c, with a harmonic mean of 47.1."]}, "run_times": {"this_property": ["r²SCAN single point with band energies, 5 runs (15 atoms, 147 k-points): from 14 s (bands at 34 k-points) to 69 s (bands at 320 k-points) on 16 vCPUs (AMD EPYC), summing to 3.4 min.", "BoltzTraP2, band interpolation and Boltzmann transport, 3 runs (15 atoms, 4 bands): from 3 s (34 irreducible k-points) to 3 s (187 irreducible k-points) on 4 vCPUs (AMD EPYC), summing to 9 s.", "Together these used 55 vCPU-minutes."]}}